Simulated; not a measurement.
{"formula": "LuSb2O4I", "space_group": "P4/mmm", "property": "Bader charges", "method": {"name": "r²SCAN, with Bader's analysis of the density", "program": "our DFT code", "known_error": "In our tests on over 100 crystals, our DFT code's and VASP's mean charges of an element differed by 0.01 e in the median, and by about 0.3 e at most, in perchlorates, where our DFT code's match a calculation with all the electrons."}, "notes": ["A Bader charge is not an oxidation state: in a salt it's usually smaller, and in an alloy it also counts how the atoms share the space.", "Our own script averages the atoms' charges, and gives any maximum of the density on a bond between two like atoms of a non-metal or metalloid to those atoms.", "The values leave out spin–orbit coupling.", "The remaining notes are on the crystal's structure and ground state.", "With spin–orbit coupling a gap in r²SCAN is usually too narrow, so it needn't be nearer the real one than the gap without."], "structure": {"cell": {"a": 3.79, "c": 9.497}, "sites": [["Lu", "1a", 0, 0, 0], ["Sb", "2h", 0.5, 0.5, 0.2525], ["O", "4i", 0, 0.5, 0.1429], ["I", "1b", 0, 0, 0.5]], "relaxed_in": "r²SCAN", "starting_structure": "a calculated one from the Alexandria database"}, "values": {"mean_charges_e": {"Lu": 2.26, "Sb": 1.87, "O": -1.36, "I": -0.57}, "mean_basin_volumes_Å3": {"Lu": 11.5, "Sb": 18.2, "O": 12.9, "I": 37.0}}, "ground_state": {"method": "r²SCAN", "program": "our DFT code", "energy_above_hull_meV_per_atom": 19, "magnetic_order": "none"}, "notes_on_the_results": {"notes": ["The remaining notes are on the crystal's structure and ground state.", "At its size, the gap in r²SCAN is typically 20 to 40% too narrow, by our tests, and can be under half the real one."]}, "run_times": {"this_property": ["Our DFT code, r²SCAN single point with Bader charges (8 atoms, 294 k-points): 11 s on 4 vCPUs (Intel Xeon)."]}}